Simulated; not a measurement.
{"formula": "Fe2NiPt6", "space_group": "Fmmm", "property": "electric field gradients and quadrupole couplings", "method": {"name": "r²SCAN", "program": "our DFT code", "known_error": "These runs use our DFT code's usual PAW data, as the ground state did."}, "notes": ["The gradients are for atoms at rest. Vzz is the tensor's principal value of largest size. A coupling is the size of eQVzz/h, for the isotope's tabulated quadrupole moment Q (Stone, IAEA, INDC(NDS)-0833, 2021). A site's number counts its element's sites in the structure's order.", "Spin–orbit coupling is left out, which can move the gradients at and beside Pt. In our tests it moved some heavy elements' by next to nothing, and Bi's in Bi₂Se₃ by over half.", "The gradients are those of the magnetic state, whose order, uneven filling of the orbitals or slight distortion can give a site a gradient or an asymmetry that the structure's symmetry forbids. Where it makes a site's atoms differ, the largest is given. An NQR line leaves out the hyperfine field of that order, which would split it.", "The remaining notes are on the crystal's structure and ground state.", "r²SCAN puts the magnetic metals Cr, Fe and Co too low in energy beside many of their compounds, so one that has been made can seem unstable, most of all where that element is among its competing phases.", "r²SCAN can give a metal moments that are too large, or that the real one lacks, and can choose the wrong order."], "caution": "Some of these results are doubtful; see the notes after them.", "structure": {"cell": {"a": 3.894, "b": 11.232, "c": 11.704}, "sites": [["Fe", "8i", 0, 0, 0.3412], ["Ni", "4a", 0, 0, 0], ["Pt", "8h", 0, 0.3406, 0], ["Pt", "16m", 0, 0.1546, 0.1678]], "relaxed_in": "r²SCAN", "starting_structure": "a calculated one from the Alexandria database"}, "values": {"sites": {"Fe": {"Vzz_1e21_V_per_m2": -1.79, "asymmetry": 0.22}, "Ni": {"Vzz_1e21_V_per_m2": 1.6, "asymmetry": 0.19, "isotope": "61Ni", "quadrupole_coupling_size_MHz": 6.28, "highest_NQR_line_MHz": 3.16}, "Pt1": {"Vzz_1e21_V_per_m2": 3.37, "asymmetry": 0.15, "Vzz_axis": "along b"}, "Pt2": {"Vzz_1e21_V_per_m2": 5.33, "asymmetry": 0.01, "Vzz_axis": "along b"}}}, "ground_state": {"method": "r²SCAN", "program": "our DFT code", "energy_above_hull_meV_per_atom": 1, "magnetic_order": "ferromagnetic"}, "notes_on_the_results": {"notes": ["By Löwdin's projections in our DFT code, Pt1's d orbitals hold 9.03 electrons, and dxy + dx²−y² − (dxz + dyz)/2 − dz² is −0.03, with z along the axis of Vzz; Pt2's d orbitals hold 9.04 electrons, and dxy + dx²−y² − (dxz + dyz)/2 − dz² is −0.06, with z along the axis of Vzz. These counts move charge from anions to cations, so they compare only between sites with like neighbours, and to about 0.03 electron. A positive imbalance makes Vzz more positive, but uneven p orbitals, which aren't counted, often outweigh it.", "The gradient at Pt1 and Pt2 is what is left of large parts that cancel.", "The gradient at Ni is less sure than the known error says. In our repeats of gradients over 0.3 × 10²¹ V/m² that passed our other checks, our DFT code's and VASP's sizes differed by over a quarter at 17 of 48 sites of Ni, against 4% of the sites of most other elements.", "At Fe and Ni, a coarser mesh of k-points may change the gradient by up to a quarter, or by 0.04 × 10²¹ V/m² where it is small.", "We haven't compared a gradient at Pt1 and Pt2 with measurement, so the known error doesn't cover it."]}, "run_times": {"this_property": ["Our DFT code, r²SCAN single point with electric field gradients (9 atoms, 3,000 k-points, spin-polarised): 3.1 min on 16 vCPUs (Intel Xeon).", "Our DFT code, r²SCAN single point with electric field gradients on a coarser k-mesh as a check (9 atoms, 1,536 k-points, spin-polarised): 64 s on 16 vCPUs (Intel Xeon).", "Our DFT code, r²SCAN single point (9 atoms, 648 k-points, spin-polarised): 45 s on 16 vCPUs (AMD EPYC).", "Together these used 78 vCPU-minutes."]}}